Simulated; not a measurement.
{"formula": "WOBr4", "space_group": "I4", "property": "point defect", "of": {"defect": "Se on Br's site"}, "method": {"name": "r²SCAN+rVV10 supercell at one k-point, searched from several starting structures in PBEsol, relaxed in VASP, given its energies by single points in our DFT code, corrected for its size, and set against HSE06's band edges", "program": "VASP 6.6.1 for the supercells' structures, with our DFT code for their energies, our DFT code for the band edges and the permittivity, and pydefect 0.10.1 for the correction", "known_error": "Twenty-four acceptors' levels were 0.26 eV from measured ones on average, and mostly too deep; formation energies were 0.5 eV off for Schottky and Frenkel pairs, nearly all in halides, and a like calculation of neutral oxygen vacancies was 0.8 eV off. All those tests but the oxygen vacancies' had VASP's energies for the supercells, and not our DFT code's. The cells weren't relaxed again in our DFT code, which would usually change the energies only slightly. A capture's relaxation and emission peak are more sensitive to that."}, "notes": ["Charges from +3 to −1 were calculated, in a supercell of 48 atoms whose images lie 11.9 Å apart. There, at one mean-value k-point, away from Γ, VASP relaxed 15 defect structures with PBEsol, and then, with r²SCAN+rVV10, the best at each charge that the defect held. A relaxation stops, often at its first step in the second functional, once it is predicted to gain under 4 meV more in the first or 8 meV in the second, and that gain is counted. One that runs out of steps may have up to 50 meV left. The size correction (after Kumagai and Oba) uses a static permittivity of 8.2 to 9.4 by axis.", "The remaining notes are on the crystal's structure and ground state.", "The gap of a halide in r²SCAN+rVV10 is typically 25 to 35% too narrow, by our tests.", "With spin–orbit coupling a gap in r²SCAN+rVV10 is usually too narrow, so it needn't be nearer the real one than the gap without."], "caution": "Some of these results are doubtful; see the notes after them.", "values": {"host_band_gap_eV": 1.8, "stable_charges": null, "transition_levels": [{"charges": "+3/+1", "above_valence_band_eV": null, "below_conduction_band_eV": null}, {"charges": "+1/0", "above_valence_band_eV": null, "below_conduction_band_eV": null}, {"charges": "0/-1", "above_valence_band_eV": null, "below_conduction_band_eV": null}], "formation_energy_with_fermi_level_at_valence_band_top_eV": {"+3": null, "+2": -0.15, "+1": null, "0": 1.48, "-1": 2.7}, "formation_energy_with_fermi_level_in_mid_gap_eV": null, "growth_for_these_energies": {"chemical_potentials_from_elements_at_0_K_eV": {"Se": -0.38, "Br": -0.51}, "in_equilibrium_with": ["solid WO₂Br₂ (structure by analogy)", "solid WSe₂ from the Materials Project", "solid WOBr₃ from our own calculations"]}, "unpaired_electrons": {"+3": null, "+1": null, "0": 1, "-1": 0}, "capture_of_a_carrier": {"charge_before": -1, "captures": "hole", "zero_phonon_line_eV": 1.22, "relaxation_energy_eV": 0.36, "mean_phonon_energy_meV": 23, "huang_rhys_factor": null, "classical_barrier_to_nonradiative_capture_eV": null, "emission_peak_if_radiative_eV": 0.86, "emission_width_at_300_K_eV": 0.33}}, "structure": {"cell": {"a": 9.03, "c": 3.85}, "sites": [["W", "2a", 0, 0, 0], ["O", "2a", 0, 0, 0.4557], ["Br", "8c", 0.0715, 0.7388, 0.9377]], "relaxed_in": "r²SCAN+rVV10", "starting_structure": "a calculated one from the Materials Project"}, "ground_state": {"method": "r²SCAN+rVV10", "program": "our DFT code", "energy_above_hull_meV_per_atom": 0, "magnetic_order": "none"}, "notes_on_the_results": {"notes": ["Aligned by the mean electrostatic potential, HSE06's valence-band top lies 0.36 eV below r²SCAN+rVV10's, and its conduction-band bottom 0.24 eV above r²SCAN+rVV10's, whose gap is 1.21 eV with the supercell's settings. These values leave out spin–orbit coupling, which narrows the ground state's gap by 0.21 eV. Unless it is said below, a deep level stays put while those edges move, so its depth changes by that edge's shift.", "The formation energies and levels are from single points in our DFT code with r²SCAN+rVV10, at the same k-point, on the structures that VASP relaxed: the perfect cell's and the defect's at charges of +3, +2, +1, 0 and −1. The elements' energies are our DFT code's too, as the chemical potentials are. The structures, the spins, the orbitals that decide which states count and the relaxation that follows a capture are VASP's. So are r²SCAN's own gap and band edges above, and the energy by which the perfect crystal traps a carrier, which therefore compares only roughly with the energies here.", "At a charge of −1, it has 1 W at 2.27 Å, where Br had 1 W at 2.46 Å. At a charge of 0, with one unpaired electron and 54% of the atoms' spin on one Se, it has 1 W at 2.43 Å, where Br had 1 W at 2.46 Å. At a charge of +1, it has 1 W at 2.53 Å, 2 Br at 2.58 to 2.73 Å and 1 O at 2.98 Å, where Br had 1 W at 2.46 Å and 1 O at 3.07 Å, and lies 0.6 Å off the site, and one Br atom has moved 1.2 Å towards the defect's site. At a charge of +3, it has 2 Br at 2.36 to 2.40 Å and 1 W at 2.87 Å, where Br had 1 W at 2.46 Å, and lies 1.3 Å off the site, and one Br atom has moved 1.9 Å towards the defect's site.", "By these energies the crystal can't form from Br₂ and O₂ at 1000 K and 1 bar (−1.08 eV for Br and −1.10 eV for O), so the growth that needs the least of those gases is taken, whether or not it is the best.", "At a charge of −1 the defect can capture a hole from the valence-band top, which frees 1.22 eV. The atoms then move, by 4.6 amu^½ Å in mass-weighted distance, and give 0.36 eV to phonons, so the emission peaks at 0.86 eV. Of that relaxation, 0.09 eV is the correction for the cell's size, mostly for the ions' polarisation beyond it. The motion and its forces are only those within the cell. By the forces that set off that motion, the phonons' mean energy is 23 meV. That makes the band 0.21 eV wide at half its height in the cold, and 0.33 eV at 300 K. The classical barrier to capture and the Huang–Rhys factor are too sensitive to the small forces that were left on the initial structure to be given. Any error in HSE06's gap passes into these energies. Stiff modes rule the phonons' mean energy, so a Huang–Rhys factor made from it would be a lower bound. The hole is taken from its band's edge, though by this method it first traps itself in this crystal, by 0.31 eV, which would lower the zero-phonon line by as much. In our tests in GaN, this method's emission peaks were 0.15 to 0.9 eV too low.", "Not every starting structure settled in the search for a distortion that traps an electron at a charge of +1, so a lower state at a charge of 0 may have been missed.", "At a charge of 0 the search for a trapped electron found one that is bound, but its level reached the gap's other edge, where this method can't follow it.", "With the Fermi level near enough to the valence-band top its energy is below zero, so it would form until it had pushed the Fermi level back.", "By this method, the last hole at a charge of +3 is bound hardly more deeply, if at all, than one that traps itself in the perfect crystal, which gains 0.31 eV with its self-interaction avoided. So it may belong or pass to the host, and that charge may not be stable. The charge 0 came out stable by no more than this method's error, so it may not be stable at all. Only the nearest neighbours are listed, so longer bonds may be left out.", "At a charge of +1 this Se may be lower if it bonds to a chalcogen atom of the host's, which the search didn't try at that charge. So the values that this is likeliest to change aren't given, and the others are for the structures that were found.", "At one or more charges, the potentials at the distant atoms, on which the correction for the supercell's size is aligned, disagree among themselves. So that correction is unusually uncertain there, and the values that it's likeliest to spoil aren't given.", "With two or more holes, this defect may have a lower structure than the search found, since the atoms around it can then bond or move in more ways than were tried. So the values that this is likeliest to change aren't given, and the others are for the structures that were found."]}, "run_times": {"this_property": ["Our DFT code, r²SCAN single point, 2 runs (6 atoms): 5 s (81 k-points) and 14 s (320 k-points) on 4 vCPUs (AMD EPYC).", "Our DFT code, r²SCAN single point with band energies, 2 runs (6 atoms, 81 k-points): 7 s (bands at 18 k-points) and 14 s (bands at 79 k-points) on 4 vCPUs (AMD EPYC).", "Our DFT code, HSE06 single point with band energies (6 atoms, 162 k-points, bands at 1 k-point): 37 s on 16 vCPUs (AMD EPYC).", "Our DFT code, r²SCAN single point with band energies (6 atoms, 192 k-points, bands at 4 k-points): 12 s on 4 vCPUs (Intel Xeon).", "Our DFT code, r²SCAN DFPT Γ-point phonons, permittivity and Born charges with their ground state (6 atoms, 160 k-points, further k-points of its own for the field's response): 20 s on 16 vCPUs (Intel Xeon).", "pydefect, finite-size charge corrections, 20 runs: 2 to 3 s each on 4 vCPUs, summing to 43 s.", "Our DFT code, r²SCAN+rVV10 single point, 6 runs (48 atoms, 1 k-point): from 33 s (charged cell) to 83 s (spin-polarised, charged cell) on 4 vCPUs (Intel Xeon), summing to 6.5 min.", "Our DFT code, r²SCAN+rVV10 single point with band energies (6 atoms, 192 k-points, bands at 4 k-points): 35 s on 4 vCPUs (Intel Xeon).", "Its runs, timed or not, include those on the perfect crystal, and any on an element, but not those behind its hull of competing phases."]}}